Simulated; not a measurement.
{"formula": "Th3In5", "space_group": "Cmcm", "property": "surface energy and work function", "of": {"face": "(1 1 0)", "termination": "In, with Th at 0.91 Å beneath it as cut"}, "method": {"name": "r²SCAN on a slab", "program": "dft", "known_error": "In our r²SCAN tests, work functions were 0.2 eV too low on average and up to 0.7 (37 faces of 16 crystals), and five elements' mean surface energies within 21% of measurement; compounds' are untested."}, "notes": ["The surface stress is rough: in our test on one face of a metal, it went from 0.8 to 1.9 N/m with the mesh and the thickness.", "The cut isn't flat, but goes round some atoms.", "The cut breaks 20.3 Th–In (3.40 to 3.60 Å) and 11.6 In–In (2.99 to 3.35 Å) bonds per nm², for the two new faces together.", "The slab is bare and stoichiometric. A learned potential (PET-OMat) chose its cut and starting positions, from which r²SCAN relaxed it. A reconstruction may have been missed, and no other thickness was tried.", "The values leave out spin–orbit coupling."], "values": {"surface_energy_J_per_m2": 1.11, "work_function_eV": 3.84, "tensile_surface_stress_averaged_over_directions_N_per_m": 0.5, "outer_atoms_move_out_from_slab_middle_A": {"In": -0.35}}, "structure": {"cell": {"a": 10.309, "b": 8.279, "c": 10.412}, "sites": [["Th", "4c", 0, 0.1338, 0.25], ["Th", "8e", 0.2943, 0, 0], ["In", "4c", 0, 0.52, 0.25], ["In", "8f", 0, 0.1915, 0.5513], ["In", "8g", 0.2085, 0.7848, 0.25]], "relaxed_in": "r²SCAN", "starting_structure": "a calculated one from the Materials Project", "slab": {"atoms": 32, "thickness_A": 12.9, "surface_cell": {"a": 6.61, "b": 10.41, "gamma": 90.0}}}, "ground_state": {"method": "r²SCAN", "program": "dft", "energy_above_hull_meV_per_atom": 0, "magnetic_order": "none"}, "notes_on_the_results": {"notes": ["Another cut of this face gives 1.2 J/m²."]}, "run_times": {"this_property": ["The learned potential PET-OMat, first guess at the structure, which DFT may not use (16 atoms): 8 s on 4 vCPUs (AMD EPYC).", "The learned potential PET-OMat, screening and relaxations of candidate slabs, 3 runs (at most 112 atoms): from 31 s (1 face) to 4.3 min (14 faces) on 16 vCPUs (AMD EPYC), summing to 5.8 min.", "r²SCAN relaxation in a fixed cell, 5 runs (cell with vacuum): from 32 s (16 atoms, 36 k-points, 5 steps) to 81 s (32 atoms, 24 k-points, 6 steps) on 16 vCPUs (AMD EPYC), summing to 5.1 min.", "r²SCAN single point, 8 runs: from 29 s (16 atoms, 567 k-points) to 90 s (32 atoms, 54 k-points, cell with vacuum) on 16 vCPUs (AMD EPYC), summing to 7.5 min.", "Together these used 4.9 vCPU-hours.", "These runs were for 5 cuts of its faces together."]}}